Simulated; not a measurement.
{"formula": "Ba2YCu3O7", "space_group": "Pmmm", "property": "the elastic constants, and the bulk, shear and Young's moduli", "method": {"name": "small strains, starting from the crystal as relaxed in BEEF-vdW", "program": "VASP 6.6.1", "run_in": "BEEF-vdW", "as_run": ["VASP strained the relaxed crystal, in BEEF-vdW."], "by_quantity": ["bulk modulus: BEEF-vdW, Hill's mean"], "in_general": "The cell is strained slightly along each independent direction, its atoms are relaxed, and the elastic constants are read from the stresses, in the ground state's own method and magnetic order. The moduli are Hill's means for a dense polycrystal at 0 K. They say how a perfect crystal gives at first, and nothing of when it yields or breaks. Our DFT code, VASP or ABINIT gives the forces and stresses, and our own scripts fit the constants to them. Outside our DFT code they also relax the atoms, and they correct VASP's stress for its cutoff."}, "notes": ["VASP strained the relaxed crystal, in BEEF-vdW."], "values": {"bulk_modulus_in_GPa": 102, "shear_modulus_in_GPa": 52, "Young's_modulus_in_GPa": 133}, "structure": {"cell": {"a": 3.837, "b": 3.96, "c": 11.887}, "sites": [["Ba", "2q", 0, 0, 0.3194], ["Y", "1a", 0, 0, 0], ["Cu", "1h", 0.5, 0.5, 0.5], ["Cu", "2t", 0.5, 0.5, 0.1465], ["O", "1d", 0.5, 0, 0.5], ["O", "2r", 0, 0.5, 0.1183], ["O", "2s", 0.5, 0, 0.1218], ["O", "2t", 0.5, 0.5, 0.3409]], "relaxed_in": "BEEF-vdW", "starting_structure": "a measured one from the Crystallography Open Database"}, "notes_on_the_results": {"notes": ["Elastic constants in GPa (atoms relaxed under strains of about 2%, x along a and y in the plane of a and b): C₁₁ = 201, C₁₂ = 108, C₁₃ = 54.5, C₂₂ = 207, C₂₃ = 52.4, C₃₃ = 129, C₄₄ = 46.6, C₅₅ = 37.6, C₆₆ = 79.3.", "A polycrystal, by Hill's mean: bulk modulus 102 GPa, shear modulus 52.0 GPa, Young's modulus 133 GPa, Poisson's ratio 0.28."]}, "run_times": {"this_calculation": ["The learned potential PET-OMat, finite-difference Hessian to precondition DFT's relaxation, 6 runs (13 atoms): 10 to 11 s each on 4 vCPUs (AMD EPYC), summing to 61 s.", "VASP, BEEF-vdW relaxation in a fixed cell for the elastic constants, 6 runs (13 atoms, 1,125 k-points): from 31 min (3 steps) to 78 min (4 steps) on 16 vCPUs, summing to 4.7 h.", "Together these used 75 vCPU-hours."]}}